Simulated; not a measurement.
{"formula": "Y2Pt2Ge", "space_group": "C2/c", "property": "plasma frequency and Fermi velocity", "method": {"name": "r²SCAN", "program": "The DFT code and BoltzTraP2 26.3.1", "known_error": "In our tests on 28 metals, its plasma frequencies missed the measured ones by 13% in the median and were mostly too high, most of all in the magnets Fe and FeSn, at 1.7 and 2.6 times the measured."}, "notes": ["BoltzTraP2 interpolated the bands from 2076 irreducible k-points. The sums over the Fermi surface are at 300 K, without spin–orbit coupling. The plasma frequency is Drude's, unscreened. All electrons are taken to have one mean free path λ, which isn't calculated. Correlations that make electrons heavier are left out."], "structure": {"cell": {"a": 9.709, "b": 5.586, "c": 7.784, "beta": 106.01}, "sites": [["Y", "8f", 0.153, 0.1328, 0.1532], ["Pt", "8f", 0.1295, 0.378, 0.4903], ["Ge", "4e", 0, 0.6892, 0.25]], "relaxed_in": "r²SCAN", "starting_structure": "a calculated one from the Alexandria database"}, "values": {"plasma_frequency_eV": 2.71, "rms_fermi_velocity_1e5_m_per_s": 3.2, "resistivity_times_mean_free_path_1e-16_ohm_m2": 24.2, "lowest_plasma_frequency_eV": 2.12, "highest_plasma_frequency_eV": 3.37, "resistivity_times_mean_free_path_along_best_axis_1e-16_ohm_m2": 16.3, "resistivity_times_mean_free_path_along_worst_axis_1e-16_ohm_m2": 36.1}, "ground_state": {"method": "r²SCAN", "program": "dft", "energy_above_hull_meV_per_atom": 98, "magnetic_order": "none"}, "notes_on_the_results": {"notes": ["The plasma frequency is 3.37 eV at 5° from c, 2.48 along b and 2.12 at 5° from the normal to the bc plane, with a root mean square of 2.71. On their own k-mesh, these sums have 0.55 states per eV and atom at the Fermi level.", "The resistivity times λ is 16.3 × 10⁻¹⁶ Ω m² at 7° from c, 28.3 along b and 36.1 at 7° from the normal to the bc plane, with a harmonic mean of 24.2."]}, "run_times": {"this_property": ["r²SCAN single point with band energies, 8 runs (10 atoms, 240 k-points): from 16 s (bands at 115 k-points) to 43 s (bands at 1,038 k-points) on 16 vCPUs (Intel Xeon), summing to 3.5 min.", "BoltzTraP2, band interpolation and Boltzmann transport, 4 runs (10 atoms, 6 bands): from 3 s (115 irreducible k-points) to 16 s (2,076 irreducible k-points) on 4 vCPUs (AMD EPYC), summing to 27 s.", "Together these used 57 vCPU-minutes."]}}